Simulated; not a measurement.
{"formula": "K3(B12H12)Br", "space_group": "R-3m", "property": "dielectric response", "method": {"name": "r²SCAN perturbation theory, at 0 K", "program": "dft", "known_error": "In our tests against measurements, in r²SCAN, electronic permittivities of main-group and closed-shell compounds were typically 4% too high (65 crystals), and static ones under 20 were 4% off (85, mostly measured at room temperature)."}, "notes": ["Harmonic stretches of bonds to H lie several per cent above the real ones.", "The indices and the reflectance, at normal incidence, hold well below the gap and above the vibrations, and the polarisability is by Clausius and Mossotti's relation. A single permittivity is a mean over directions, and the single index and the reflectance follow from the mean electronic permittivity. The principal indices are listed lowest first, and the birefringence is their spread.", "Tensors have x along a and y in the plane of a and b, and a Born tensor is that of the atom at its site's listed position, with a row for each direction of the field. An element's sites are numbered in the structure's order.", "The listed frequencies are harmonic, at Γ and transverse, with each degenerate set given once. Stability away from Γ wasn't calculated.", "The remaining notes are on the crystal's structure and ground state.", "The gap in r²SCAN is typically 20 to 30% too narrow, by our tests."], "caution": "Some of these results are doubtful; see the notes after them.", "values": {"static_permittivity": 7.15, "electronic_permittivity": 2.88, "ionic_permittivity": 4.27, "refractive_index": 1.7, "principal_refractive_indices": [1.69, 1.7, 1.7], "birefringence": 0.011, "reflectance_below_the_gap": 0.067, "electronic_polarisability_Å3_per_formula_unit": 29.3, "static_permittivity_tensor": [[7.07, 0, 0], [0, 7.07, 0], [0, 0, 7.31]], "electronic_permittivity_tensor": [[2.89, 0, 0], [0, 2.89, 0], [0, 0, 2.85]], "born_charges_e": [{"site": "K", "mean": 1.29, "tensor": [[1.28, 0, 0], [0, 1.29, 0.17], [0, 0.18, 1.29]]}, {"site": "B1", "mean": 0.04, "tensor": [[0.01, -0.08, -0.18], [-0.08, -0.08, 0.1], [-0.19, 0.11, 0.18]]}, {"site": "B2", "mean": 0.05, "tensor": [[0.23, -0.18, 0.08], [-0.18, 0.03, -0.04], [0.04, -0.03, -0.11]]}, {"site": "H1", "mean": -0.24, "tensor": [[-0.19, 0.03, 0.17], [0.03, -0.16, -0.1], [0.15, -0.09, -0.38]]}, {"site": "H2", "mean": -0.28, "tensor": [[-0.45, 0.18, -0.07], [0.18, -0.24, 0.04], [-0.05, 0.03, -0.14]]}, {"site": "Br", "mean": -1.26, "tensor": [[-1.31, 0, 0], [0, -1.31, 0], [0, 0, -1.17]]}], "infrared_active_frequencies_cm-1": [64, 68, 76, 83, 89, 96, 100, 543, 559, 731, 735, 764, 774, 775, 788, 879, 902, 954, 980, 1078, 1102, 2543, 2553, 2604, 2611], "permittivity_that_each_adds": [0.53, 0.09, 0.32, 1.28, 1.42, 0.48, 0.11, 0.0, 0.0, 0.0, 0.0, 0.0, 0.0, 0.0, 0.0, 0.0, 0.0, 0.0, 0.0, 0.0, 0.01, 0.0, 0.02, 0.0, 0.01], "other_optical_frequencies_cm-1": [33, 64, 144, 554, 591, 596, 600, 691, 698, 700, 769, 774, 785, 801, 803, 902, 958, 959, 966, 969, 976, 983, 998, 1003, 1003, 2547, 2557, 2612, 2627], "highest_polar_longitudinal_frequency_cm-1": 2622}, "structure": {"cell": {"a": 9.975, "c": 11.077}, "sites": [["K", "9d", 0.5, 0, 0.5], ["B", "18h", 0.0591, 0.9409, 0.379], ["B", "18h", 0.0959, 0.9041, 0.5289], ["H", "18h", 0.1006, 0.8994, 0.293], ["H", "18h", 0.1638, 0.8362, 0.5513], ["Br", "3a", 0, 0, 0]], "relaxed_in": "r²SCAN", "starting_structure": "a calculated one from the Materials Project"}, "ground_state": {"method": "r²SCAN", "program": "dft", "energy_above_hull_meV_per_atom": 4, "magnetic_order": "none"}, "notes_on_the_results": {"notes": ["Of the 4.27 that the ions add to the mean permittivity, 1.42 comes from the vibration at 89 cm⁻¹ (kinetic energy 64% K and 32% B), 1.28 from that at 83 cm⁻¹ (61% K and 30% Br) and 0.53 from that at 64 cm⁻¹ (89% K). The polar vibrations' mean frequency, weighted by what each adds and taken over inverse squares, is 82 cm⁻¹.", "The lowest optical vibration's kinetic energy is 80% B and 20% H, and the highest one's 91% H.", "The lowest vibration at Γ, at 33 cm⁻¹, is too near zero to tell whether the crystal would distort.", "The structure's symmetry forbids piezoelectricity."]}, "run_times": {"this_property": ["r²SCAN DFPT Γ-point phonons, permittivity and Born charges with their ground state (28 atoms, 32 k-points, further k-points of its own for the field's response): 56 s on 16 vCPUs (Intel Xeon)."]}}